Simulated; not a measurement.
{"formula": "AlSb", "space_group": "F-43m", "property": "sound speeds, the Debye temperature, and rough estimates of the thermal conductivity", "method": {"name": "Christoffel's equation for sound, starting from the crystal as relaxed in RPBE", "program": "dft", "run_in": "RPBE", "by_quantity": ["Debye temperature, longitudinal speed of sound, transverse speed of sound: RPBE, from the elastic constants"], "in_general": "The elastic constants, from strained cells in the ground state's own method, give the speeds and the Debye temperature. Cahill's model gives the conductivity of a glass, and Slack's formula a rough one for the crystal, with no scattering calculated and the anharmonicity guessed from Poisson's ratio. In our test on 51 measured crystals, with r²SCAN's elastic constants, Slack's was typically off by a factor of 2.6, either way. The ground state's own program gives the stresses. Our own scripts fit the elastic constants to them, and apply the published formulas."}, "structure": {"cell": {"a": 6.277}, "sites": [["Al", "4a", 0, 0, 0], ["Sb", "4c", 0.25, 0.25, 0.25]], "relaxed_in": "RPBE", "starting_structure": "a measured one from the Crystallography Open Database"}, "values": {"longitudinal_sound_speed_of_a_polycrystal_in_km/s": 4.6, "shear_sound_speed_of_a_polycrystal_in_km/s": 2.69, "Debye_mean_of_the_sound_speeds_in_km/s": 2.96, "highest_sound_speed_in_any_direction_in_km/s": 4.86, "lowest_sound_speed_in_any_direction_in_km/s": 2.28, "acoustic_impedance_of_a_polycrystal_in_MRayl": 18.4, "Debye_temperature_from_the_elastic_constants_in_K": 281, "least_lattice_thermal_conductivity_at_300_K_by_Cahill's_model_in_W/(m_K)": 0.53, "lattice_thermal_conductivity_at_300_K_by_Slack's_formula_in_W/(m_K)": 16.5}, "notes_on_the_results": {"notes": ["Sound, from the elastic constants by the DFT code's RPBE: in a polycrystal 4.60 km/s lengthwise and 2.69 in shear, from a bulk modulus of 46.1 GPa, a shear modulus of 28.9 GPa and a density of 3.99 g/cm³. Its acoustic impedance is 18.4 MRayl.", "The three waves' speeds in km/s are 4.30, 3.01 and 3.01 along a. Over all directions they range from 2.28 to 4.86.", "Debye temperature: 281 K, from a mean speed of 2.96 km/s, which is over the single crystal's directions and weights the slowest waves most.", "Cahill's model gives 0.53 W/(m K) at 300 K for the conductivity that its lattice would have as a glass, which is roughly the least that it could have.", "Slack's formula gives 17 W/(m K) at 300 K, for 2 atoms in the primitive cell and a Grüneisen parameter of 1.46, which is only guessed from Poisson's ratio, 0.24. No scattering of phonons was calculated."]}, "run_times": {"this_calculation": ["RPBE relaxation in a fixed cell for the elastic constants, 2 runs (2 atoms, 7×7×7 k-mesh, 3 steps): 4 s each on 4 vCPUs (Intel Xeon)."]}}